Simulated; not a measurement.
{"formula": "Hf2CoIrSb2", "space_group": "Pm", "property": "effective masses", "method": {"name": "r²SCAN without spin–orbit coupling or phonons, as the bare bands' conductivity masses, averaged over each edge's carriers at 300 K", "program": "The DFT code and BoltzTraP2 26.3.1", "known_error": "We have no test on the edges of a gap that may lie between d levels, whose masses depend strongly on the functional."}, "notes": ["A carrier's mass is the harmonic mean over directions.", "The distance to the next band is the least at one k-point, among the states within 0.1 eV of the edge.", "Spin–orbit coupling on its heavy atoms can change the masses markedly.", "Coordinates of k are in the reciprocal axes of the conventional cell.", "The remaining notes are on the crystal's structure and ground state.", "r²SCAN puts the magnetic metals Cr, Fe and Co too low in energy beside many of their compounds, so one that has been made can seem unstable, most of all where that element is among its competing phases.", "With spin–orbit coupling a gap in r²SCAN is usually too narrow, so it needn't be nearer the real one than the gap without."], "caution": "The crystal's structure or ground state is in some doubt; see the notes after the results.", "values": {"electron_mass_mₑ": 2.0, "electron_masses_by_direction_mₑ": {"along a": 1.1, "along b": 1.9, "normal to the ab plane": 26}, "electron_density_of_states_mass_mₑ": 2.4, "effective_density_of_conduction_states_at_300_K_per_cm3": 9.2e+19, "conduction_bottom_at": "zone-boundary point k = (0.5, 0.5, −0.5)", "distance_to_the_next_conduction_band_eV": 0.25, "hole_mass_mₑ": 0.86, "hole_masses_by_direction_mₑ": {"along b": 0.54, "at 2° from a": 0.68, "at 2° from the normal to the ab plane": 5.3}, "hole_density_of_states_mass_mₑ": 1.4, "effective_density_of_valence_states_at_300_K_per_cm3": 4.4e+19, "valence_top_at": "Γ", "distance_to_the_next_valence_band_eV": 0.0}, "structure": {"cell": {"a": 7.57, "b": 4.362, "c": 14.467, "beta": 99.87}, "sites": [["Hf", "1a", 0, 0, 0], ["Hf", "1a", 0.2432, 0, 0.751], ["Hf", "1a", 0.4921, 0, 0.5025], ["Hf", "1a", 0.7464, 0, 0.2433], ["Hf", "1b", 0.0041, 0.5, 0.5034], ["Hf", "1b", 0.2451, 0.5, 0.2434], ["Hf", "1b", 0.5001, 0.5, 0.0033], ["Hf", "1b", 0.7569, 0.5, 0.755], ["Co", "1a", 0.1851, 0, 0.565], ["Co", "1a", 0.6869, 0, 0.061], ["Co", "1a", 0.9389, 0, 0.8158], ["Co", "1b", 0.1853, 0.5, 0.0604], ["Ir", "1a", 0.4335, 0, 0.31], ["Ir", "1b", 0.4369, 0.5, 0.8148], ["Ir", "1b", 0.6867, 0.5, 0.5655], ["Ir", "1b", 0.9354, 0.5, 0.3107], ["Sb", "1a", 0.1236, 0, 0.3802], ["Sb", "1a", 0.3707, 0, 0.1182], ["Sb", "1a", 0.6342, 0, 0.8793], ["Sb", "1a", 0.8827, 0, 0.6305], ["Sb", "1b", 0.1183, 0.5, 0.8784], ["Sb", "1b", 0.3649, 0.5, 0.6249], ["Sb", "1b", 0.6232, 0.5, 0.3754], ["Sb", "1b", 0.8724, 0.5, 0.1182]], "relaxed_in": "r²SCAN", "starting_structure": "a calculated one from the Open Quantum Materials Database"}, "ground_state": {"method": "r²SCAN", "program": "dft", "energy_above_hull_meV_per_atom": 19, "magnetic_order": "none"}, "notes_on_the_results": {"notes": ["The remaining notes are on the crystal's structure and ground state.", "The ground state's band edges weren't searched for again with spin–orbit coupling, so its gap with that may be too wide.", "Without spin–orbit coupling, a narrow gap in r²SCAN of a compound of Sb, Te, Hg or Tl can be too wide as well as too narrow."]}, "run_times": {"this_property": ["r²SCAN single point with band energies, 6 runs (24 atoms, 24 k-points): from 73 s (bands at 39 k-points) to 6.7 min (bands at 320 k-points) on 16 vCPUs (Intel Xeon), summing to 21 min.", "BoltzTraP2, band interpolation and Boltzmann transport (24 atoms, 12 bands, 753 irreducible k-points): 29 s on 4 vCPUs (AMD EPYC).", "Together these used 5.6 vCPU-hours."]}}